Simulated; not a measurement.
{"formula": "Li2FeV(PO4)2", "space_group": "P2_1/m", "property": "magnetic ground state among collinear orders", "method": {"name": "r²SCAN+U (U = 2.5 eV on Fe and 1 eV on V)", "program": "dft", "known_error": "On oxides and halides with a U in our tests, it told rightly whether a magnet has a net moment or is an antiferromagnet in 158 of 184, missed measured ordered moments by 0.3 μB on average, and gave an order to 10 of 11 that really have none. Its competing phases and elements may have used any of our builds. Put on one zero, their energies agreed within 0.13 meV per atom in nine of ten, but about one magnetic run in fifty ended in another state."}, "notes": ["The moments are spins alone, and a site's is that within a sphere whose radius is about 0.4 of its atom's shortest bond.", "In our tests on oxides, the gap in r²SCAN with a U missed measured ones by 0.5 eV on average, and was about as often too wide as too narrow."], "caution": "Some of these results are doubtful; see the notes after them.", "structure": {"cell": {"a": 4.694, "b": 6.011, "c": 10.332, "beta": 90.22}, "sites": [["Li", "2a", 0, 0, 0], ["Li", "2d", 0.5, 0, 0.5], ["Fe", "2e", 0.0303, 0.25, 0.2779], ["V", "2e", 0.4826, 0.25, 0.7762], ["P", "2e", 0.5909, 0.25, 0.0916], ["P", "2e", 0.9181, 0.25, 0.592], ["O", "2e", 0.2425, 0.25, 0.5943], ["O", "2e", 0.2665, 0.25, 0.0958], ["O", "2e", 0.7117, 0.25, 0.953], ["O", "2e", 0.7919, 0.25, 0.4545], ["O", "4f", 0.2159, 0.5464, 0.3365], ["O", "4f", 0.2726, 0.5461, 0.8387]], "relaxed_in": "r²SCAN+U (U = 2.5 eV on Fe and 1 eV on V)", "starting_structure": "a calculated one from the Materials Project"}, "values": {"magnetic_order": "antiferromagnetic", "kind_of_order_is_decided_in_this_method": true, "net_moment_μB_per_formula_unit": 0.0, "site_moments_μB": {"Fe": [3.46, -3.46], "V": [2.27, -2.27]}, "list_of_orders": [{"order": "the ground state's order (spins opposed in all of the Fe–V pairs at 3.82 Å, all at 3.89 Å, all of the Fe–Fe pairs at 5.49 Å and all of the V–V pairs at 5.52 Å)", "energy_meV_per_magnetic_atom": -17.4}, {"order": "spins opposed in all of the Fe–V pairs at 3.82 Å, all at 3.89 Å, all of the Fe–Fe pairs at 5.49 Å and none of the V–V pairs at 5.52 Å", "energy_meV_per_magnetic_atom": -17.3}, {"order": "spins opposed in all of the Fe–V pairs at 3.82 Å, all at 3.89 Å, none of the Fe–Fe pairs at 5.49 Å and all of the V–V pairs at 5.52 Å", "energy_meV_per_magnetic_atom": -16.2}, {"order": "Fe opposed to V (spins opposed in all of the Fe–V pairs at 3.82 Å, all at 3.89 Å, none of the Fe–Fe pairs at 5.49 Å and none of the V–V pairs at 5.52 Å)", "energy_meV_per_magnetic_atom": -16.2}, {"order": "parallel spins", "energy_meV_per_magnetic_atom": 0}]}, "ground_state": {"method": "r²SCAN+U", "program": "dft", "energy_above_hull_meV_per_atom": 7}, "notes_on_the_results": {"notes": ["By their coarse meshes of k-points, the list's energies can be several meV off.", "Spins are opposed in all of the Fe–V pairs at 3.82 Å and in all at 3.89 Å. The spins form alternating (010) layers, 3.0 Å apart.", "This is the lowest state found from 27 collinear starts. The list's distances and energies, per Fe or V atom, are from rougher runs with fewer k-points, on the structure relaxed from parallel spins. With the full k-points, and relaxed only where that promised a gain, this state lies 17.4 meV per Fe or V atom below parallel spins. Relaxing this order promised next to no gain, so its structure is the one to which the parallel start relaxed. The list leaves out further states, from −13.4 up.", "The electrons with a U may settle in several states, and this is the lowest that a search found in this cell."]}}